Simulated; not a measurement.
{"formula": "LiAlSi2O6", "space_group": "C2/c", "property": "relaxed structure and ground state", "method": {"name": "vdW-DF-cx", "program": "VASP 6.6.1", "in_general": "The crystal is relaxed with density functional theory in VASP, a plane-wave PAW code, using vdW-DF-cx, a nonlocal van der Waals functional, with spin. DFT starts from a learned potential's guess (PET-MAD or PET-OMat) where that lies near the starting structure, and from the starting structure too where the guess goes far. A few collinear magnetic orders are tried wherever a moment survives, and the relaxation keeps the starting symmetry unless such an order lowers it. All this is at 0 K, for perfectly ordered crystals, without zero-point energy, spin–orbit coupling or a Hubbard U. VASP gives the energies, forces and stresses, and our own optimiser moves the atoms and the cell, with the stress corrected for the finite cutoff."}, "values": {"volume_Å3_per_atom": 9.85, "density_g_per_cm3": 3.14, "formation_energy_eV_per_atom": -2.882, "band_gap_eV": 5.59, "least_direct_gap_eV": 5.69, "magnetic_order": "none"}, "structure": {"cell": {"a": 9.531, "b": 8.406, "c": 5.242, "beta": 110.23}, "sites": [["Li", "4e", 0, 0.223, 0.25], ["Al", "4e", 0, 0.5919, 0.25], ["Si", "8f", 0.2069, 0.0942, 0.7438], ["O", "8f", 0.1084, 0.4164, 0.1417], ["O", "8f", 0.1366, 0.2693, 0.7014], ["O", "8f", 0.1428, 0.0163, 0.4372]], "relaxed_in": "vdW-DF-cx", "starting_structure": "a measured one from the Crystallography Open Database", "before_relaxation": {"space_group": "C2/c", "cell": {"a": 9.462, "b": 8.392, "c": 5.221, "beta": 110.18}, "sites": [["Li", "4e", 0, 0.2253, 0.25], ["Al", "4e", 0, 0.5933, 0.25], ["Si", "8f", 0.2059, 0.0935, 0.7441], ["O", "8f", 0.1097, 0.4177, 0.1406], ["O", "8f", 0.1353, 0.2671, 0.6995], ["O", "8f", 0.1434, 0.0133, 0.4417]]}}, "measured": ["Measured at 293 K: a = 9.462 Å, b = 8.392 Å, c = 5.221 Å and β = 110.18° (Acta Crystallographica B, 1999; COD 2003129). The relaxed volume is 1.3% larger. In the measured cell, the relaxed fractional coordinates put every atom within 0.04 Å of its measured place."], "notes_on_the_results": {"notes": ["Relaxed LiAlSi₂O₆: space group C2/c, 20 atoms in the primitive cell, 9.85 Å³ per atom, 3.14 g/cm³", "Neighbours: Li has 6 O (2 at 2.11, 2 at 2.22 and 2 at 2.31 Å). Al has 6 O (2 at 1.83, 2 at 1.95 and 2 at 1.99 Å) [AlO₆ octahedron, angles 79 to 101°]. Si has 4 O (1 at 1.60, 1 at 1.64 and 2 at 1.65 Å) [SiO₄ tetrahedron, angles 104 to 116°]. O1 has 1 Si at 1.65 Å, 2 Al at 1.95 and 1.99 Å and 1 Li at 2.11 Å. O2 has 1 Si at 1.60 Å, 1 Al at 1.83 Å (Si–O–Al 148°) and 1 Li at 2.31 Å. O3 has 2 Si at 1.64 and 1.65 Å (137° apart) and 1 Li at 2.22 Å. The shortest Li–Si distance is 2.87 Å, Al–Al 3.04 Å, Li–Al 3.05 Å, Si–Si 3.06 Å and Al–Si 3.12 Å.", "Formation energy: −2.882 eV per atom, from bcc Li (space group Im-3m), fcc Al (space group Fm-3m), Si (space group Fd-3m) and O₂ molecules.", "Magnetism: no moments survive from a start with parallel spins.", "Band gap (vdW-DF-cx): 5.59 eV, indirect, from the zone-boundary point k = (1, 0, 0) to Γ. The least direct gap is 5.69 eV, at Γ. Here k is in the reciprocal axes of the conventional cell."]}, "run_times": {"this_calculation": ["VASP, vdW-DF-cx single point, 2 runs (20 atoms): 80 s (120 k-points) and 1.7 min (30 k-points, spin-polarised, light settings) on 32 vCPUs.", "The learned potential PET-OMat, finite-difference Hessian to precondition DFT's relaxation (20 atoms): 8 s on 4 vCPUs (AMD EPYC).", "VASP, vdW-DF-cx relaxation (20 atoms, 30 k-points, 3 steps): 1.8 min on 32 vCPUs (AMD EPYC).", "VASP, vdW-DF-cx single point with band energies (20 atoms, 48 k-points, bands at 115 k-points): 64 s on 32 vCPUs (AMD EPYC).", "Together these used 3.2 vCPU-hours."]}}